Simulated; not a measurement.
{"formula": "Lu3AlO6", "space_group": "Cmc2_1", "property": "point defect", "of": {"defect": "interstitial Al"}, "method": {"name": "r²SCAN supercell at one k-point, searched from several starting structures in PBEsol, corrected for its size, and set against HSE06's band edges", "program": "VASP 6.6.1, with our DFT code for the band edges and the permittivity, and pydefect 0.10.1 for the correction"}, "notes": ["Charges from +3 to −1 were calculated, in a supercell of 80 atoms whose images lie 10.1 Å apart. There, at one mean-value k-point, away from Γ, VASP relaxed twelve defect structures with PBEsol, and then, with r²SCAN, the best at each charge that the defect held. A relaxation stops, often at its first step in the second functional, once it is predicted to gain under 4 meV more in the first or 8 meV in the second, and that gain is counted. One that runs out of steps may have up to 50 meV left. The size correction (after Kumagai and Oba) uses a static permittivity of 12.8 to 13.6 by axis.", "The remaining notes are on the crystal's structure and ground state.", "The gap in r²SCAN is typically 20 to 30% too narrow, by our tests."], "caution": "Some of these results are doubtful; see the notes after them.", "structure": {"cell": {"a": 8.642, "b": 10.806, "c": 5.269}, "sites": [["Lu", "4a", 0, 0.1023, 0], ["Lu", "8b", 0.192, 0.3947, 0.0486], ["Al", "4a", 0, 0.3049, 0.5818], ["O", "4a", 0, 0.2852, 0.2499], ["O", "4a", 0, 0.4572, 0.7091], ["O", "8b", 0.1553, 0.2367, 0.7508], ["O", "8b", 0.1609, 0.0178, 0.2749]], "relaxed_in": "r²SCAN", "starting_structure": "a calculated one from the Materials Project"}, "values": {"host_band_gap_eV": 5.79, "stable_charges": null, "transition_levels": [{"charges": "+3/+2", "above_valence_band_eV": null, "below_conduction_band_eV": null}, {"charges": "+2/+1", "above_valence_band_eV": null, "below_conduction_band_eV": null}, {"charges": "+1/0", "above_valence_band_eV": 5.08, "below_conduction_band_eV": 0.71}], "formation_energy_with_fermi_level_at_valence_band_top_eV": {"+3": -6.23, "+2": null, "+1": 1.93, "0": 7.02, "-1": 12.99}, "formation_energy_with_fermi_level_in_mid_gap_eV": 2.46, "growth_for_these_energies": {"favours_the_defect": "most", "chemical_potentials_from_elements_at_0_K_eV": {"Al": -0.14}, "in_equilibrium_with": ["the phases into which the crystal would decompose, in its place", "solid Lu₂O₃ from the Materials Project", "solid Lu₃Al₅O₁₂ from the Materials Project", "solid LuAl₃ from the Materials Project"]}, "opposite_growth": {"chemical_potentials_from_elements_at_0_K_eV": {"Al": -6.79}, "in_equilibrium_with": ["the phases into which the crystal would decompose, in its place", "O₂ gas at 1000 K and 1 bar", "solid Lu₂O₃ from the Materials Project", "solid Lu₃Al₅O₁₂ from the Materials Project"], "adds_to_formation_energy_eV": 6.64}, "unpaired_electrons": {"+3": 0, "+2": 1, "+1": 0, "0": 1}}, "ground_state": {"method": "r²SCAN", "program": "our DFT code", "energy_above_hull_meV_per_atom": 30, "magnetic_order": "none"}, "notes_on_the_results": {"notes": ["Aligned by the mean electrostatic potential, HSE06's valence-band top lies 0.89 eV below r²SCAN's, and its conduction-band bottom 0.22 eV above r²SCAN's, whose gap is 4.67 eV with the supercell's settings. Unless it is said below, a deep level stays put while those edges move, so its depth changes by that edge's shift.", "The charges' crossing (+3/+1) lies 4.08 eV above the valence-band top. No negative state was found to be stable in the gap (though the crossing (0/−1) lies only 0.18 eV inside the conduction band).", "At a charge of +3, it has 5 O at 1.83 to 1.98 Å. At a charge of +1, it has 3 O at 1.79 to 1.85 Å. At a charge of 0, with one unpaired electron and 54% of the atoms' spin on one Lu, it has 3 O at 1.84 to 1.87 Å. At a charge of +2 the defect has the localised electron. 26% of its orbital is on one Al, with 33% in all on four O and 8% on one Lu nearby. The Al's 5 bonds to O, of 1.83 to 1.98 Å, change by between −0.08 and +0.68 Å. The Al moves 0.42 Å relative to those neighbours.", "At a charge of −1 it or the atoms near it can rearrange, but the best such structure that was found misses being stable by 0.18 eV where it comes nearest: it has 5 O at 1.80 to 1.95 Å, and 3 O atoms have moved 1.4 to 1.5 Å towards it.", "These energies put the crystal 30 meV per atom above its competing phases of other formulas, which is within the functional's error, so it is taken as level with them, which narrows the chemical potentials' range or fixes them. From its element at 0 K, whatever else that would form, it costs 0.15 eV less.", "The following capture's numbers are only for information, and aren't settled, since the energy of one of its two charges isn't. At a charge of +2 the defect can capture a hole from the valence-band top, which frees 3.91 eV. The atoms then move, by 5.8 amu^½ Å in mass-weighted distance, and give 2.14 eV to phonons, so the emission peaks at 1.76 eV. Of that relaxation, 0.44 eV is the correction for the cell's size, mostly for the ions' polarisation beyond it. The motion and its forces are only those within the cell. By the forces that set off that motion, the phonons' mean energy is 47 meV, and so the Huang–Rhys factor is 45. That makes the band 0.75 eV wide at half its height in the cold, and 0.88 eV at 300 K. The two states' parabolas cross 0.36 eV up, which is the classical barrier to capture without light. Any error in HSE06's gap passes into these energies.", "At a charge of +2 the electron is loosely trapped. In our tests such ones came out up to 1.1 eV deeper than in HSE06, so that charge's energy and levels aren't settled.", "These numbers aren't settled, and are only for information. The charges that came out stable are +3, +2, +1 and 0. With the Fermi level at the valence-band top, the formation energy came out at −2.33 eV at a charge of +2. A localised carrier's energy is from an orbital of the distorted cell without it, and moves with its band edge from r²SCAN to HSE06. Counted from the valence-band top, the runs put the level (+3/+2) at 3.90 eV and the level (+2/+1) at 4.26 eV.", "O₂ is taken as no richer than at 1000 K and 1 bar, and all else is at 0 K. With the Fermi level less than 2.08 eV above the valence-band top its energy is below zero, so it would form until it had pushed the Fermi level back.", "The size correction reaches 1.7 eV, so the energy at a charge of +3 is less sure. Each charge's spin was chosen at a k-point that splits degenerate levels, and in PBEsol unless another came close there, so a higher one may be the true one. Only its likeliest places were calculated, so a lower one may have been missed. Only the nearest neighbours are listed, so longer bonds may be left out. HSE06 often makes so wide a gap too narrow, by a few tenths of an eV or, in the widest, by over 2 eV, so levels may lie further from one edge or both than is given, and one just inside the true gap may be missed. The edges' error also passes into the formation energies of charged states, and of those with a shallow or localised carrier."], "on_the_method": {"known_error": "This sort of defect wasn't checked systematically, but donors' levels deeper than 0.1 eV were 0.4 eV from measured ones on average, and anion vacancies' 0.6 eV; formation energies were 0.5 eV off for Schottky and Frenkel pairs, nearly all in halides, and a like calculation of neutral oxygen vacancies was 0.8 eV off."}}, "run_times": {"this_property": ["Our DFT code, r²SCAN single point (20 atoms, 48 k-points): 12 s on 4 vCPUs (AMD EPYC).", "Our DFT code, HSE06 single point with band energies (20 atoms, 36 k-points, bands at 1 k-point): 77 s on 16 vCPUs (AMD EPYC).", "Our DFT code, r²SCAN single point with band energies (20 atoms, 90 k-points, bands at 4 k-points): 28 s on 4 vCPUs (AMD EPYC).", "Our DFT code, r²SCAN DFPT Γ-point phonons, permittivity and Born charges with their ground state (20 atoms, 48 k-points, further k-points of its own for the field's response): 64 s on 16 vCPUs (AMD EPYC).", "pydefect, finite-size charge corrections, 20 runs: 2 to 7 s each on 4 vCPUs (AMD EPYC), summing to 66 s.", "Its runs, timed or not, include those on the perfect crystal, and any on an element, but not those behind its hull of competing phases."]}}